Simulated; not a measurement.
{"formula": "NiIrB", "space_group": "Fdd2", "property": "plasma frequency and Fermi velocity", "method": {"name": "r²SCAN", "program": "The DFT code and BoltzTraP2 26.3.1", "known_error": "In our tests on 28 metals, its plasma frequencies missed the measured ones by 13% in the median and were mostly too high, most of all in the magnets Fe and FeSn, at 1.7 and 2.6 times the measured."}, "notes": ["BoltzTraP2 interpolated the bands from 264 irreducible k-points. The sums over the Fermi surface are at 300 K, without spin–orbit coupling. The plasma frequency is Drude's, unscreened. All electrons are taken to have one mean free path λ, which isn't calculated. Correlations that make electrons heavier are left out.", "These are the figures of the magnetic order that is given, and can change much with that order."], "caution": "The crystal's structure or ground state is in some doubt; see the notes after the results.", "values": {"plasma_frequency_eV": 2.85, "rms_fermi_velocity_1e5_m_per_s": 2.53, "resistivity_times_mean_free_path_1e-16_ohm_m2": 17.3, "lowest_plasma_frequency_eV": 2.56, "highest_plasma_frequency_eV": 3.03, "resistivity_times_mean_free_path_along_best_axis_1e-16_ohm_m2": 15.2, "resistivity_times_mean_free_path_along_worst_axis_1e-16_ohm_m2": 22.9, "spin_polarisation_of_current_percent": 18}, "structure": {"cell": {"a": 8.402, "b": 9.746, "c": 6.524}, "sites": [["Ni", "16b", 0.0746, 0.1143, 0], ["Ir", "16b", 0.0272, 0.1356, 0.4266], ["B", "16b", 0.0483, 0.2217, 0.7108]], "relaxed_in": "r²SCAN", "starting_structure": "a calculated one, made by putting other elements into a structure from the Materials Project or the Crystallography Open Database and relaxing it with the learned potential PET-OMat"}, "ground_state": {"method": "r²SCAN", "program": "dft", "energy_above_hull_meV_per_atom": 24, "magnetic_order": "ferromagnetic", "kind_of_order_is_decided_in_this_method": false}, "notes_on_the_results": {"notes": ["The plasma frequency is 3.03 eV along c, 2.93 along a and 2.56 along b, with a root mean square of 2.85.", "The resistivity times λ is 15.2 × 10⁻¹⁶ Ω m² along c, 15.6 along a and 22.9 along b, with a harmonic mean of 17.3.", "The mean plasma frequency is 2.18 eV for the majority spin and 1.83 eV for the minority spin, which add in squares. In these sums the two spins have 0.20 and 0.34 states per eV and atom, with root-mean-square velocities of 3.21 and 2.04 × 10⁵ m/s. With one relaxation time, the current's spin polarisation is 18%, in favour of the majority spin.", "The remaining notes are on the crystal's structure and ground state.", "The magnetic order is undecided, since the lowest states are too close to rank with confidence. DFT often gives a metal weak moments that the real one lacks, so this one's may not be real."]}, "run_times": {"this_property": ["r²SCAN single point with band energies, 3 runs (12 atoms, 720 k-points, spin-polarised): from 38 s (bands at 106 k-points) to 61 s (bands at 320 k-points) on 16 vCPUs (AMD EPYC), summing to 2.5 min.", "BoltzTraP2, band interpolation and Boltzmann transport, 2 runs (12 atoms): 7 s (12 bands, 106 irreducible k-points) and 8 s (13 bands, 264 irreducible k-points) on 4 vCPUs (AMD EPYC).", "Together these used 40 vCPU-minutes."]}}